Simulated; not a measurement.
{"formula": "SmPd2Si", "space_group": "Pnma", "property": "optical response and colour of a metal", "method": {"name": "r²SCAN", "program": "our DFT code", "known_error": "In our tests on 21 metals, its reflectance near 633 nm missed the measured one by 4 percentage points in the median, but by 19 to 28 in copper, TiN and AuAl₂, and in an earlier test by 38 in VN."}, "notes": ["The spectrum is that of independent particles, without local fields or spin–orbit coupling. The free electrons' damping isn't calculated, but taken as 0.1 eV. The transitions between bands are smeared by 0.1 eV, and their lifetimes, which would smooth peaks and dips, are left out.", "A reflectance is a flat surface's at normal incidence, and the colour is that of its mirror reflection in daylight. They and ε are means over polarisations. The film is free-standing and has that mean ε, and the sunlight is AM1.5G. The sphere is far smaller than the wavelength, and a value for a range is a mean over photon energy.", "The 4f electrons of Sm are held in the core, so every transition from or to them is missing.", "The lowest plasmon is taken as the first energy at which ε₁ rises through zero with an ε₂ under 2, or under 5 if that zero is sharp. The strongest peak of energy loss can lie far higher. Over 8 eV ε₁ often grazes zero, so the plasmon can be many eV wide, and another zero could have counted. Its energy hasn't been tested against measurement.", "The remaining notes are on the crystal's structure and ground state.", "Sm is calculated as trivalent, with its 4f electrons held in the core, so their moment and levels are left out. Its PAW file is pslibrary's, regenerated with an added f projector that was set by agreement with VASP."], "structure": {"cell": {"a": 7.462, "b": 6.908, "c": 5.608}, "sites": [["Sm", "4c", 0.0305, 0.25, 0.1451], ["Pd", "8d", 0.175, 0.0521, 0.5931], ["Si", "4c", 0.3757, 0.25, 0.853]], "relaxed_in": "r²SCAN", "starting_structure": "a calculated one from the Materials Project"}, "values": {"unscreened_plasma_energy_of_free_electrons_eV": 2.35, "least_unscreened_plasma_energy_over_polarisations_eV": 1.73, "polarisation_of_plasmon_and_onset": "along b", "lowest_plasmon_eV": 14.58, "interband_onset_eV": null, "reflectance_percent": {"450 nm": 44, "550 nm": 54, "633 nm": 54, "650 nm": 55}, "permittivity_at_633_nm": {"ε1": -0.2, "ε2": 22}, "interband_ε2": {"0.5 eV": 50, "0.75 eV": 36, "1 eV": 30, "1.25 eV": 27, "1.5 eV": 26, "2 eV": 21, "3 eV": 12, "5 eV": 7.6}, "plasmonic_quality_−ε1/ε2_at_633_nm": 0.01, "colour_CIELAB": {"L*": 78, "a*": -2, "b*": 8, "C*": 8}, "sunlight_absorbed_by_an_opaque_piece_percent": 46, "daylight_through_a_10_nm_film_percent": 25, "width_of_hyperbolic_range_eV": 0.0, "absorption_of_a_small_sphere_in_water_um2_per_um3": {"400 to 700 nm": 17, "700 to 1350 nm": 4.7}, "mean_interband_ε2_from_800_to_2500_nm": 32}, "ground_state": {"method": "r²SCAN", "program": "our DFT code", "energy_above_hull_meV_per_atom": 0, "magnetic_order_without_4f_moments": "none"}, "notes_on_the_results": {"notes": ["The free electrons' plasma energy is 2.35 eV (2.5 along a, 2.7 along b and 1.7 along c). The plasmon is given for light polarised along b, where the crystal conducts best. That polarisation's ε₁ first rises through zero at 0.43 eV, but with an ε₂ of 61 that is too damped to count as a plasmon. The lowest zero that is sharp, or has little loss, is the plasmon at 14.58 eV.", "For light polarised along b, the ε₂ of the transitions between bands is already over 1 at 0.3 eV, the lowest energy that is looked at, so no onset is given. A clear window, in which it stays under 1 just above the plasmon, is looked for only where the plasmon lies under 5 eV.", "At 633 nm, by axis, ε is −4.5 + 29i along a, 1.5 + 17i along b and 2.4 + 19i along c. Depending on the polarisation, it reflects 62% along a, 50% along b and 51% along c, a contrast of 13 points by the unrounded values.", "The absorption of a small sphere of it in water has no strong, clear peak between 0.5 and 5 eV, but rises to 58 μm² per μm³ by 5 eV. The sphere's plasmon needs ε₁ near −3.5 and a small ε₂.", "From 4.68 eV to 6.68 eV, ε₁ is negative for one polarisation and positive for another, and that is the widest of several such stretches. But to count as hyperbolic it has to be larger in size than ε₂ in both, and no such range is 0.05 eV wide. Within that stretch it comes nearest at 5.52 eV, where ε is −1.3 + 7.2i along a, 1.2 + 5.3i along b and 0.25 + 7.0i along c."]}, "run_times": {"this_property": ["Our DFT code, r²SCAN single point with independent-particle optics (16 atoms, 192 k-points, 145 empty bands): 61 min on 16 vCPUs (AMD EPYC)."]}}